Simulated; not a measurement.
{"formula": "Ba5In2Al3Sn", "space_group": "P-6m2", "property": "electric field gradients and quadrupole couplings", "method": {"name": "r²SCAN", "program": "dft", "known_error": "In our tests on 74 crystals, 83 quadrupole couplings of various elements lay typically 10% from the measured ones, and within 25% four times in five, though small ones can be far off."}, "notes": ["The gradients are for atoms at rest. Vzz is the tensor's principal value of largest size. A coupling is the size of eQVzz/h, for the isotope's tabulated quadrupole moment Q (Stone, IAEA, INDC(NDS)-0833, 2021). A site's number counts its element's sites in the structure's order.", "Spin–orbit coupling is left out, which can move the gradients at and beside In and Sn. In our tests it moved some heavy elements' by next to nothing, and Bi's in Bi₂Se₃ by over half.", "At Ba1, Ba2, Ba3, In and Sn, a coarser mesh of k-points may change the gradient by up to a quarter, or by 0.04 × 10²¹ V/m² where it is small."], "caution": "Some of these results are doubtful; see the notes after them.", "values": {"sites": {"Ba1": {"Vzz_1e21_V_per_m2": -3.6, "asymmetry": 0.0, "isotope": "137Ba", "quadrupole_coupling_size_MHz": 20.5, "highest_NQR_line_MHz": 10.3}, "Ba2": {"Vzz_1e21_V_per_m2": 1.63, "asymmetry": 0.0, "isotope": "137Ba", "quadrupole_coupling_size_MHz": 9.32, "highest_NQR_line_MHz": 4.66}, "Ba3": {"Vzz_1e21_V_per_m2": -4.11, "asymmetry": 0.0, "isotope": "137Ba", "quadrupole_coupling_size_MHz": 23.4, "highest_NQR_line_MHz": 11.7}, "In": {"Vzz_1e21_V_per_m2": -1.48, "asymmetry": 0.0, "isotope": "115In", "quadrupole_coupling_size_MHz": 27.6, "highest_NQR_line_MHz": 4.61}, "Al": {"Vzz_1e21_V_per_m2": 0.72, "asymmetry": 0.99, "isotope": "27Al", "quadrupole_coupling_size_MHz": 2.54, "highest_NQR_line_MHz": 0.672}, "Sn": {"Vzz_1e21_V_per_m2": 2.48, "asymmetry": 0.0}}}, "structure": {"cell": {"a": 6.16, "c": 11.341}, "sites": [["Ba", "1a", 0, 0, 0], ["Ba", "2h", "1/3", "2/3", 0.3281], ["Ba", "2i", "2/3", "1/3", 0.199], ["In", "2g", 0, 0, 0.3188], ["Al", "3k", 0.8158, 0.1842, 0.5], ["Sn", "1c", "1/3", "2/3", 0]], "relaxed_in": "r²SCAN", "starting_structure": "a calculated one, made by putting other elements into a structure from the Materials Project or the Crystallography Open Database and relaxing it with the learned potential PET-OMat"}, "ground_state": {"method": "r²SCAN", "program": "dft", "energy_above_hull_meV_per_atom": 0, "magnetic_order": "none"}, "notes_on_the_results": {"notes": ["By Löwdin's projections, Al's p orbital along the axis of Vzz holds 0.65 electrons, and the two across it 0.75 each on average. These counts move charge from anions to cations, so they compare only between sites with like neighbours, and to about 0.03 electron. In our tests an imbalance of under 0.2 electron followed the gradient poorly.", "Where the asymmetry is near 1, Vzz's sign and axis say little."]}, "run_times": {"this_property": ["r²SCAN single point with electric field gradients (11 atoms, 726 k-points): 20 s on 16 vCPUs (Intel Xeon).", "r²SCAN single point with electric field gradients (11 atoms, 320 k-points): 41 s on 4 vCPUs (AMD EPYC).", "r²SCAN single point (11 atoms, 320 k-points): 38 s on 4 vCPUs (AMD EPYC).", "Together these used 11 vCPU-minutes."]}}